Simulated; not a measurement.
{"fragment": "Ru(CH3C(O)CHC(CH2)O)(acac)", "formula": "RuC10H13O4", "abbreviations": {"acac": "acetylacetonate, C5H7O2"}, "face": "RuAl(110)", "about": "Part of a network of reactions for the thermal atomic layer deposition of RuAl on itself. The slab was cut from the crystal at rev-vdW-DF2's lattice (a = 2.993 Å), and is 6.3 Å thick, with its lowest 50% of atoms held and Al and Ru outermost. In rev-vdW-DF2 its surface energy is 42% above that of the lowest face that was tried, (100), at chemical potentials midway between those of the film's equilibria with its two neighbouring solids. In rev-vdW-DF2's tests of this slab with Cl, CO and an adatom, a finer k-mesh than the energies' moved an energy of adsorption by up to 0.007 eV (0.4%), a wider cell (where the site was the same) by 0.01 eV (0.6%), and more held layers by 0.05 eV (2.7%), where the percentages are of those energies' mean size. The clean slab has no moment in rev-vdW-DF2, but r²SCAN+rVV10 has a magnetic state that is 1 meV an atom lower, which isn't used.", "method": "Plane-wave PAW DFT. rev-vdW-DF2 made the structures and vibrations, from starts that learned potentials proposed, and r²SCAN+rVV10, optB88-vdW and RPBE are single points on those structures. optB88-vdW is close kin to rev-vdW-DF2, so their agreement shows little, and RPBE has no dispersion, so it binds large fragments too weakly. A star marks what is adsorbed. Each fragment is alone in its cell on a clean face, where a film that grows is crowded and rough. Energies are electronic, with no zero-point energy unless they say so. The slab is Al56Ru56, with its lowest 56 atoms held, in a cell of 1.77 nm² by 25 Å, with a dipole correction. Its k-mesh is 2×2 shifted for structures and 3×3 shifted for energies, which are extrapolated from a Gaussian smearing of 0.2 eV. Each energy had a search for lower electronic states. rev-vdW-DF2's also tested for a magnet, and the other methods have spin only where it found one. Free molecules and solids were relaxed in rev-vdW-DF2 too, in cells and meshes of their own, and each method has one cutoff for them and the slab. Atoms count as bonded within 1.22 times the sum of their covalent radii plus 0.1 Å, and hollows of different stacking aren't told apart. Wavenumbers are with the slab held still, so by the reduced mass the stretch of a bond to one of its atoms is too low, by up to about half where that atom is much the lighter.", "search": "The learned potential PET-MAD relaxed 112 starts, which were made by docking it at random sites. It then tried 96 changes to the lowest. Another learned potential relaxed 144 more starts. DFT relaxed 5 of the proposed structures. Its state came from none of those searches' starts, but from a second search or a saddle's descent.", "known_errors": ["Against 9 binding energies of H, O and small molecules on Ru, Rh and Ir, derived from measurements, the mean absolute error was 0.33 eV (29% of the mean size) in rev-vdW-DF2, 0.49 (43%) in r²SCAN+rVV10, 0.33 (29%) in optB88-vdW and 0.29 (25%) in RPBE. In rev-vdW-DF2, all of them were too strong. RPBE's error is mostly that of NH₃ and two alkanes, which it binds too weakly or not at all. In rev-vdW-DF2, 7 differences between them of over 0.2 eV (0.61 on average) were 25% off, and 100% had the right sign. So rev-vdW-DF2 missed our pass mark (0.2 eV and 25%, with differences under 50% off and 85% right in sign). Trends between faces are barely tested. No measured case had a halogen, a precursor or a large ligand, or was on Mo or a compound.", "In all 26 whole reactions that were checked against tabulated enthalpies (of metal halides, carbonyls and RuO₄), all four methods put the way from the gaseous precursor to the film too far uphill, by a mean 1.6 to 1.9 eV a molecule (47% to 57% of the mean size). Their spread doesn't show this error, and how it's shared among the steps is unknown.", "A random 75 early fragments were searched again, about three times as hard and from another seed. In rev-vdW-DF2 that found a state over 0.1 eV lower (3% of a mean formation energy) in 6 of them, by at most 0.8 eV. The larger ones among them had had about 50 to 65 starts on PET-MAD, where later ones have 112."], "first_starts_that_became_something_else_on_PET-MAD": {"Ru(CH3C(O)CHC(CH2)O)(CH3C(O)CC(CH3)O)* + H*": 3, "Ru(CH3C(O)CC(CH2)O)(acac)* + H*": 2, "Ru(CH3C(O)CHC(CH2)O)2* + H*": 2}, "formation_energy_eV": {"reaction": "Ru(solid) + 10 CH4(g) + 4 H2O(g) → Ru(CH3C(O)CHC(CH2)O)(acac)* + 17.5 H2(g)", "rev-vdW-DF2": 8.73, "r²SCAN+rVV10": 9.79, "optB88-vdW": 8.32, "RPBE": 13.16, "range": "4.84 eV, 48% of their mean size (1.47 eV without RPBE)", "signs": "agree"}, "in_rev-vdW-DF2": {"bonded": "Ru to 2 Al and 2 Ru; C to 1 Ru (×3); C to 1 Al and 1 Ru; O to 1 Al (×3)", "bonds_to_the_slab_Å": {"Ru1–Ru(s)": [2.41, 2.48], "Ru1–Al(s)": [2.79, 2.9], "C2–Ru(s)": [2.24], "C5–Ru(s)": [2.37], "C5–Al(s)": [2.46], "O6–Al(s)": [1.85], "C7–Ru(s)": [2.19], "C9–Ru(s)": [2.35], "O14–Al(s)": [1.89], "O28–Al(s)": [1.99]}, "own_bonds_Å": {"C2–C5": 1.42, "C5–O6": 1.37, "C5–C7": 1.48, "C7–C9": 1.43, "C9–C10": 1.51, "Ru1–O14": 2.05, "C9–O14": 1.4, "C15–C19": 1.5, "Ru1–O20": 2.05, "C19–O20": 1.28, "C19–C21": 1.41, "C21–C23": 1.39, "C23–C24": 1.49, "Ru1–O28": 2.06, "C23–O28": 1.31}, "bader_charge_e": -1.86, "bader_charges_e": {"Ru1": 0.59, "C2": -0.13, "C5": 0.46, "O6": -1.28, "C7": -0.11, "C9": 0.37, "C10": 0.03, "O14": -1.22, "C15": 0.02, "C19": 0.76, "O20": -1.09, "C21": -0.03, "C23": 0.65, "C24": -0.01, "O28": -1.26}, "work_function_eV": {"clean": 4.91, "with_it": 3.97}, "d_band_centre_of_the_bonded_atoms_when_clean_eV": -0.83, "largest_move_of_a_slab_atom_Å": 0.17, "poses_and_their_eV_above_it_on_the_structures_mesh": [["Ru to 2 Al and 2 Ru; C to 1 Ru (×3); C to 1 Al and 1 Ru; O to 1 Al (×3)", 0.0], ["Ru to 2 Al and 2 Ru; C to 1 Al and 1 Ru; C to 1 Ru (×5); O to 1 Al; O to 1 Ru (×2)", 0.5], ["Ru to 2 Al and 2 Ru; C to 1 Al and 1 Ru; C to 1 Ru (×6); O to 1 Al (×2); O to 1 Ru (×2)", 0.52], ["Ru to 2 Al and 2 Ru; C to 1 Al and 1 Ru; C to 1 Ru (×5); O to 1 Al (×2); O to 1 Ru (×2)", 0.58], ["Ru to 2 Al and 2 Ru; C to 1 Al; C to 1 Ru (×4); O to 1 Ru (×2); O to 1 Al", 0.72]], "structure_Å": "Ru1 0.00 0.00 1.90; C2 3.99 -2.37 2.27; H3 5.04 -2.40 2.58; H4 3.39 -1.57 2.70; C5 3.37 -3.62 2.02; O6 4.14 -4.74 1.85; C7 1.94 -3.94 2.15; H8 1.77 -4.88 2.69; C9 0.84 -3.03 2.14; C10 -0.34 -3.26 3.05; H11 -0.09 -2.85 4.05; H12 -0.56 -4.33 3.14; H13 -1.24 -2.73 2.70; O14 1.17 -1.69 1.92; C15 0.25 0.64 6.19; H16 1.30 0.31 6.27; H17 -0.37 -0.20 6.53; H18 0.09 1.50 6.84; C19 -0.06 0.93 4.75; O20 0.18 -0.03 3.94; C21 -0.57 2.20 4.40; H22 -0.66 2.94 5.19; C23 -0.99 2.60 3.13; C24 -1.49 3.98 2.87; H25 -0.85 4.45 2.06; H26 -1.41 4.64 3.74; H27 -2.54 3.95 2.51; O28 -0.98 1.80 2.09; Al(s) 1.31 -1.60 0.03; Al(s) -1.27 1.91 0.13; Ru(s) 1.24 0.99 0.00; Ru(s) -1.26 -0.72 -0.03; Ru(s) 3.77 -2.38 0.03; Al(s) 3.69 -5.12 0.09; Ru(s) 1.17 -4.18 0.12"}, "run_times": ["a search for a fragment's poses with the learned potential PET-MAD (140 atoms): 2,271 s on 16 vCPUs (Intel Xeon).", "relaxations with a learned potential, and not DFT (140 atoms): 38 s on one shared H100.", "rev-vdW-DF2 relaxation of a slab, 6 runs (112 to 140 atoms): 59 to 1,060 s each on 16 vCPUs (AMD EPYC, AMD EPYC 9755, Intel Xeon).", "rev-vdW-DF2 single point on a slab, with a search for lower electronic states, 3 runs (112 to 140 atoms): 43 to 1,091 s each on 16 vCPUs (AMD EPYC, AMD EPYC 9755, Intel Xeon).", "r²SCAN+rVV10 single point on a slab, with a search for lower electronic states, 2 runs (112 to 140 atoms): 177 to 673 s each on 16 vCPUs (AMD EPYC, AMD EPYC 9755).", "optB88-vdW single point on a slab, with a search for lower electronic states, 2 runs (112 to 140 atoms): 178 to 302 s each on 16 vCPUs (AMD EPYC 9755, Intel Xeon).", "RPBE single point on a slab, with a search for lower electronic states, 2 runs (112 to 140 atoms): 69 to 143 s each on 16 vCPUs (AMD EPYC, AMD EPYC 9755).", "rev-vdW-DF2 force constants of an adsorbate by finite differences in the DFT code, 5 runs (140 atoms): 1,708 to 2,611 s each on 16 vCPUs (AMD EPYC 9755, Intel Xeon Platinum 8375C)."]}